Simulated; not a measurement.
{"material": "amorphous Si₄₆B₃₇Ca₁₇ oxide", "family": "silicate glasses and oxynitrides", "design": {"base": "Si", "second": "Ca", "second_percent": 17, "third": "B", "third_percent": 37, "fourth": null, "fourth_percent": 0, "nitrogen": 0}, "nominal_atomic_percent": {"B": 13.99, "Ca": 6.43, "O": 62.19, "Si": 17.39}, "method": "One cell of this glass, which learned potentials quenched from the melt and DFT then relaxed. One cell's values scatter about the glass's. Springs kept the hot anions from pairing. So fast a quench leaves more disorder than a real glass has, and the composition may really crystallise or unmix. VASP then calculated the cells in r²SCAN+rVV10 at one k-point, without spin. A cell counts as relaxed if no force is over 0.15 eV/Å. A learned potential proposes how the ions follow a strain or a field, and directions in which it slides are pinned. That can leave one cell's modulus a fifth too high. The moduli are Voigt's averages, an upper bound. Neighbours are counted within 1.32 times the cation's usual distance to its three nearest anions, and their means are over the cations. The mean bond length averages each kind of bond's median. The formation energy is from the elements' crystals and molecules, whose runs had their own cutoff and k-meshes, with no correction. The electrons' responses are plain r²SCAN's. The spectrum is of independent electrons on a finer mesh, with the empty bands raised by HSE06's shift. Tauc's line is fitted where α is 30,000 to 200,000 per cm, and no gap is given where it ends well below the cells' lowest transitions. The index is at 633 nm, from ε∞ in a finite field, with that spectrum's dispersion.", "check_against_measurements": {"summary": "Against measurements on dense films and bulk glasses of oxides and oxynitrides, this method's mean error, and its root-mean-square error in a change, were: density 1% low and 5% (45 cases); Young's modulus 18% low and 21% (29 cases); index 1% high and 3% (34 cases); dielectric constant κ 3% low and 37% (76 cases); Tauc gap 13% low and 23% (31 cases, and 1 with no value). Over amorphous materials of all sorts, they were 1% high and 2% for 50 bond lengths, and 1% high and 13% for 53 coordination numbers. No formation energy or thermal conductivity was compared.", "properties": {"density": {"bar": "met", "least_change_taken_as_resolved": "12%"}, "Young's modulus": {"bar": "missed, with an error in a change of 21% (23% among films), against a bar of 11% and 64% for predicting no change", "least_change_taken_as_resolved": "26%"}, "refractive index": {"bar": "missed, with an error in a change of 4.1% among films, against a bar of 3.5% and 19% for predicting no change", "least_change_taken_as_resolved": "7%"}, "dielectric constant κ": {"bar": "missed, with an error in a change of 37% (45% among films), against a bar of 15% and 90% for predicting no change", "least_change_taken_as_resolved": "57%"}, "Tauc gap": {"bar": "missed, with an error in a change of 23%, against a bar of 9% and 39% for predicting no change", "least_change_taken_as_resolved": "26%"}, "mean bond length": {"bar": "missed, with an error in a change of 2.7% among films, against a bar of 2% and 22% for predicting no change", "least_change_taken_as_resolved": "4%"}, "mean coordination number": {"bar": "missed, with an error in a change of 13% (15% among films), against a bar of 10% and 69% for predicting no change", "least_change_taken_as_resolved": "17%"}}}, "atoms_in_the_cell": {"B": 14, "Ca": 6, "O": 61, "Si": 17}, "density_g_per_cm3": 2.312, "youngs_modulus_gpa": 49.495, "mean_coordination": 4.054, "mean_bond_length_angstrom": 1.744, "formation_energy_ev_per_atom": -2.888, "static_dielectric_constant": 5.02, "refractive_index": 1.52, "tauc_gap_ev": 7.33, "bulk_modulus_gpa": 31.62, "shear_modulus_gpa": 19.972, "electronic_dielectric_constant": 2.283, "hse06_gap_between_levels_at_gamma_ev": 6.304, "failures": [], "structure_from_the_learned_potential": {"cubic_cell_side_angstrom": 11.067, "positions_angstrom": {"B": [[3.106, 5.399, 7.187], [7.722, 7.184, 1.65], [1.253, 9.376, 3.672], [6.965, 4.561, 5.032], [10.256, 0.526, 8.414], [8.165, 2.517, 2.371], [2.9, 5.285, 9.815], [6.526, 0.446, 10.159], [7.246, 9.005, 3.143], [7.343, 10.8, 5.037], [3.229, 2.738, 6.781], [1.309, 1.392, 7.454], [9.145, 1.225, 4.143], [3.44, 2.824, 2.432]], "Ca": [[5.408, 1.956, 4.909], [4.848, 7.432, 9.212], [0.743, 4.062, 8.108], [1.191, 2.75, 4.272], [4.744, 10.835, 7.501], [9.247, 2.826, 6.363]], "O": [[5.479, 0.711, 2.502], [5.679, 1.205, 10.907], [7.222, 3.292, 5.342], [1.694, 1.914, 8.771], [7.065, 2.637, 1.568], [3.937, 9.466, 9.575], [2.163, 5.82, 6.157], [4.141, 1.765, 6.718], [7.96, 7.902, 2.799], [0.492, 8.945, 6.94], [4.435, 7.376, 4.672], [6.187, 11.004, 5.663], [10.859, 1.341, 7.443], [7.902, 6.507, 8.112], [9.002, 8.959, 9.447], [3.527, 2.535, 3.725], [8.984, 0.108, 8.204], [0.625, 2.265, 0.039], [9.934, 6.023, 2.894], [2.167, 3.113, 1.944], [7.913, 5.374, 4.429], [7.624, 9.725, 4.21], [10.331, 8.464, 0.574], [0.251, 4.559, 1.29], [4.299, 6.324, 7.153], [2.327, 0.263, 10.723], [7.765, 7.772, 0.415], [8.481, 1.313, 2.911], [10.935, 0.245, 9.579], [1.182, 5.202, 3.737], [1.072, 6.983, 1.753], [6.981, 9.093, 8.109], [1.833, 2.41, 6.536], [1.861, 0.087, 7.21], [5.71, 5.111, 5.256], [2.053, 4.328, 10.444], [9.014, 8.291, 6.492], [6.169, 9.253, 2.333], [0.006, 4.302, 5.859], [6.514, 0.36, 8.796], [9.544, 6.42, 10.155], [10.555, 6.625, 7.817], [2.133, 8.328, 3.856], [8.869, 3.645, 2.666], [10.266, 1.855, 4.452], [4.446, 2.845, 1.486], [6.441, 7.502, 6.232], [8.417, 0.629, 5.172], [0.653, 9.526, 2.471], [1.877, 8.837, 0.145], [3.105, 9.247, 6.108], [4.142, 9.942, 3.807], [7.511, 10.666, 10.622], [3.913, 5.898, 10.365], [11.028, 6.978, 5.293], [3.552, 4.032, 7.006], [1.071, 10.262, 4.721], [2.447, 5.525, 8.502], [7.608, 5.829, 1.78], [9.526, 4.304, 8.39], [3.987, 10.018, 1.142]], "Si": [[5.69, 1.84, 1.322], [0.731, 8.463, 1.212], [3.52, 8.68, 4.613], [5.216, 6.532, 5.821], [8.55, 5.203, 2.955], [1.583, 9.912, 6.254], [1.348, 3.589, 0.625], [9.171, 7.93, 10.661], [3.076, 9.89, 10.856], [10.533, 7.731, 6.635], [9.336, 5.859, 8.64], [1.146, 1.124, 10.08], [0.359, 5.714, 2.41], [0.811, 5.581, 5.318], [7.919, 10.201, 9.04], [4.92, 10.246, 2.418], [7.643, 7.865, 7.234]]}}, "structure_relaxed_by_dft": {"cubic_cell_side_angstrom": 10.983, "positions_angstrom": {"B": [[3.108, 5.412, 7.192], [7.609, 7.064, 1.595], [1.203, 9.343, 3.648], [6.894, 4.487, 4.984], [10.164, 0.493, 8.326], [8.172, 2.444, 2.32], [2.918, 5.3, 9.792], [6.421, 0.441, 10.077], [7.198, 8.908, 3.096], [7.302, 10.662, 5.017], [3.227, 2.735, 6.762], [1.304, 1.395, 7.386], [9.114, 1.169, 4.111], [3.465, 2.875, 2.458]], "Ca": [[5.385, 1.88, 4.882], [4.95, 7.377, 9.232], [0.79, 4.106, 8.031], [1.197, 2.75, 4.234], [4.649, 10.705, 7.448], [9.194, 2.794, 6.313]], "O": [[5.42, 0.734, 2.47], [5.569, 1.216, 10.806], [7.168, 3.221, 5.302], [1.635, 1.956, 8.703], [7.101, 2.562, 1.475], [3.921, 9.378, 9.493], [2.166, 5.791, 6.137], [4.141, 1.764, 6.693], [7.865, 7.778, 2.738], [0.496, 8.895, 6.984], [4.38, 7.291, 4.592], [6.146, 10.844, 5.656], [10.783, 1.274, 7.337], [7.817, 6.425, 8.03], [8.895, 8.869, 9.345], [3.53, 2.588, 3.754], [8.883, 0.095, 8.122], [0.602, 2.25, 0.072], [9.856, 5.987, 2.883], [2.192, 3.096, 1.931], [7.837, 5.312, 4.389], [7.59, 9.602, 4.172], [10.155, 8.41, 0.604], [0.253, 4.541, 1.28], [4.315, 6.314, 7.119], [2.346, 0.309, 10.607], [7.603, 7.657, 0.353], [8.473, 1.234, 2.861], [10.836, 0.236, 9.506], [1.219, 5.212, 3.698], [1.05, 6.979, 1.714], [6.859, 8.977, 8.052], [1.831, 2.406, 6.467], [1.917, 0.099, 7.187], [5.63, 5.026, 5.198], [2.068, 4.308, 10.374], [8.948, 8.26, 6.461], [6.129, 9.195, 2.284], [0.001, 4.296, 5.788], [6.42, 0.339, 8.713], [9.447, 6.343, 10.087], [10.468, 6.544, 7.759], [2.092, 8.294, 3.794], [8.847, 3.58, 2.662], [10.224, 1.819, 4.422], [4.503, 2.942, 1.542], [6.438, 7.422, 6.08], [8.361, 0.596, 5.139], [0.597, 9.521, 2.449], [1.777, 8.837, 0.095], [3.077, 9.143, 6.066], [4.116, 9.883, 3.786], [7.41, 10.575, 10.548], [3.948, 5.869, 10.359], [10.974, 6.983, 5.255], [3.513, 4.021, 7.076], [1.03, 10.194, 4.73], [2.449, 5.606, 8.494], [7.535, 5.704, 1.728], [9.467, 4.22, 8.32], [3.918, 9.933, 1.137]], "Si": [[5.669, 1.865, 1.296], [0.663, 8.454, 1.19], [3.481, 8.607, 4.557], [5.18, 6.47, 5.744], [8.493, 5.134, 2.926], [1.575, 9.838, 6.25], [1.352, 3.571, 0.628], [9.043, 7.853, 10.571], [3.035, 9.824, 10.751], [10.46, 7.693, 6.615], [9.245, 5.772, 8.574], [1.119, 1.135, 10.005], [0.366, 5.705, 2.386], [0.826, 5.575, 5.273], [7.807, 10.118, 8.954], [4.877, 10.178, 2.386], [7.569, 7.789, 7.152]]}}, "run_times": ["melt and quench on the learned potential PET-MAD-S 1.6 (with VASP's single points, to correct its pressure), 6 runs (98 to 103 atoms): 6,354 to 7,824 s each on 4 vCPUs (AMD EPYC).", "r²SCAN+rVV10 relaxation in VASP, 6 runs (98 to 103 atoms): 455 to 2,416 s each on 16 vCPUs (AMD EPYC, Intel Xeon).", "r²SCAN response to a field in VASP, 4 runs (98 to 103 atoms): 869 to 2,074 s each on 16 vCPUs (AMD EPYC, Intel Xeon).", "r²SCAN response to a field in VASP (again, by damped steps, as the Born charges had missed their sum rule), 3 runs (98 to 103 atoms): 1,035 to 2,236 s each on 16 vCPUs (AMD EPYC, Intel Xeon).", "r²SCAN+rVV10 force constants in VASP, 4 runs (98 to 103 atoms): 527 to 824 s each on 16 vCPUs (AMD EPYC, Intel Xeon).", "r²SCAN+rVV10 elastic constants in VASP, 4 runs (98 to 101 atoms): 921 to 1,327 s each on 16 vCPUs (AMD EPYC).", "HSE06 levels in VASP, 4 runs (98 to 103 atoms): 157 to 191 s each on 16 vCPUs (AMD EPYC, Intel Xeon).", "r²SCAN optical spectrum in VASP, 4 runs (98 to 103 atoms): 453 to 786 s each on 16 vCPUs (AMD EPYC, Intel Xeon).", "r²SCAN+rVV10 elastic constants in VASP, with no result, 2 runs: 1,117 to 1,319 s each on 16 vCPUs (AMD EPYC, Intel Xeon)."]}